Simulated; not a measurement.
{"formula": "ZrCoGa", "space_group": "P-62m", "property": "Raman spectrum", "method": {"name": "harmonic modes at Γ, from force constants by displacements in r²SCAN", "program": "The DFT code, with our own scripts for the modes and their symmetries", "known_error": "In our tests on 8 metals, half of 23 measured Raman lines were met within 2.1%, but three were 13 to 15% off."}, "notes": ["The lines' areas aren't calculated.", "The magnetic order has less symmetry than the atoms, and the modes are averaged over its domains, so any splitting that it causes is left out.", "Scattering by magnons is left out.", "The k-points can move a metal's low modes far: in our tests a denser mesh raised one by half in one metal, and made a large imaginary one real in another.", "The remaining notes are on the crystal's structure and ground state.", "r²SCAN puts the magnetic metals Cr, Fe and Co too low in energy beside many of their compounds, so one that has been made can seem unstable, most of all where that element is among its competing phases.", "r²SCAN can give a metal moments that are too large, or that the real one lacks, and can choose the wrong order."], "caution": "Some of these results are doubtful; see the notes after them.", "structure": {"cell": {"a": 7.006, "c": 3.277}, "sites": [["Zr", "3f", 0.3998, 0, 0], ["Co", "1a", 0, 0, 0], ["Co", "2d", "1/3", "2/3", 0.5], ["Ga", "3g", 0.7348, 0, 0.5]], "relaxed_in": "r²SCAN", "starting_structure": "a calculated one from the Materials Project"}, "values": {"lines_allowed_by_symmetry": 10, "strongest_line_cm-1": null, "strongest_line_percent_of_area": null, "strongest_line_efficiency_1e-9_per_cm_per_sr": null, "total_efficiency_1e-9_per_cm_per_sr": null, "lines": [{"frequency_cm-1": 114, "symmetry": "A1′", "kinetic_energy_and_motion": "Zr 66%, Ga 34%"}, {"frequency_cm-1": 137, "symmetry": "E′", "kinetic_energy_and_motion": "Ga 40%, Co 35%, Zr 25%"}, {"frequency_cm-1": 146, "symmetry": "E″", "kinetic_energy_and_motion": "Zr 62%, Ga 38%"}, {"frequency_cm-1": 156, "symmetry": "E′", "kinetic_energy_and_motion": "Zr 60%, Ga 26%"}, {"frequency_cm-1": 169, "symmetry": "E″", "kinetic_energy_and_motion": "Ga 62%, Zr 38%"}, {"frequency_cm-1": 198, "symmetry": "E′", "kinetic_energy_and_motion": "Co 74%, Zr 25%"}, {"frequency_cm-1": 206, "symmetry": "E′", "kinetic_energy_and_motion": "Co 53%, Zr 27%, Ga 20%"}, {"frequency_cm-1": 213, "symmetry": "E′", "kinetic_energy_and_motion": "Co 57%, Ga 30%"}, {"frequency_cm-1": 234, "symmetry": "A1′", "kinetic_energy_and_motion": "Ga 66%, Zr 34%"}, {"frequency_cm-1": 240, "symmetry": "E′", "kinetic_energy_and_motion": "Ga 51%, Co 40%"}], "optical_modes_by_where_symmetry_allows_them": {"Raman": "2A1′ + 2E″", "infrared": "3A2″", "Raman and infrared": "6E′", "neither Raman nor infrared": "A1″ + 2A2′"}}, "ground_state": {"method": "r²SCAN", "program": "dft", "energy_above_hull_meV_per_atom": 5, "magnetic_order": "ferrimagnetic", "kind_of_order_is_decided_in_this_method": false}, "notes_on_the_results": {"notes": ["In r²SCAN the crystal has no gap, so any laser would be in resonance.", "A separate calculation of its harmonic spectrum, by frozen waves, found no imaginary mode at its own wavevectors.", "The remaining notes are on the crystal's structure and ground state.", "The magnetic order is undecided, since most of the net moment is that of Co spins, alone or in chains or layers, on which the other spins' couplings largely cancel, and no order was obtained that differs only in that these alternate."]}, "run_times": {"this_property": ["r²SCAN finite-difference Γ-point phonons with their ground state (9 atoms, 735 k-points, spin-polarised): 16 min on 16 vCPUs (AMD EPYC)."]}}